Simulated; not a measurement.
{"material": "monolayer SnO on Ca₂N", "family": "contacts to monolayer semiconductors", "design": {"channel": "SnO", "contact": "Ca2N", "face": null}, "system": "monolayer SnO on Ca₂N", "channel": "SnO", "contact": "Ca₂N", "contact_structure": "rhombohedral", "contact_face": "(0001)", "method": "One unstrained sheet on a slab of the contact, relaxed in r²SCAN+rVV10 by our DFT code, with 0.1 eV of Gaussian smearing, from a structure that the learned potential PET-MAD had chosen and relaxed. The free sheet's HSE06 band edges, with spin–orbit shifts from r²SCAN in VASP, are placed by the electrostatic potential at the sheet's innermost atoms. The values are the cells' weighted mean.", "check_against_measurements": {"summary": "Against published spectra of 18 monolayers on clean conductors (such as those of Bruix et al.), hole barriers were 0.20 eV off (root mean square, and 0.64 at worst), and the change from one channel to another 0.13 eV off, while three monolayer transistors' electron barriers (Xing et al. and Liu et al.) were 0.16 to 0.63 eV under the calculated ones. The change from one contact to another is much less sure: in those spectra it was 0.23 eV off, no better than predicting no change (0.20), and in devices, mostly of thicker flakes that were calculated as one sheet, it was 0.34 eV off against 0.42, a gain that rests on one laboratory's series, with only 5 of 14 large calculated changes measured at half their size or more. One more measured contact gave no result, as its relaxation didn't settle. A later comparison, with one spectrum each of MoSSe, WSSe, PtTe₂, phosphorene, arsenene and PbI₂ (such as that of Sakano et al.), was worse: their hole barriers were 0.38 eV off (0.73 for phosphorene), and a change of channel 0.41 eV, against 0.73 for predicting none. Beyond those, only the dichalcogenides of Mo and W, PtSe₂, InSe and GaSe were compared. The other properties, the metallic compounds and most of the other contacts weren't.", "properties": {"electron barrier": {"bar": "missed, with an error of 0.23 eV in a change of contact in spectra, against 0.20 for predicting no change, though it met the bar in devices and, over all the spectra, for a change of channel", "least_change_taken_as_resolved": "0.45 eV"}, "hole barrier": {"bar": "missed, with an error of 0.23 eV in a change of contact in spectra, against 0.20 for predicting no change, though it met the bar in devices and, over all the spectra, for a change of channel", "least_change_taken_as_resolved": "0.45 eV"}}, "failed": {"a barrier's change between two contacts, against spectra": "an error in a change of 0.23 eV, against a bar of 0.40 and 0.20 for predicting no change, though it beat that against devices"}}, "limits": "This is an ideal, clean and static contact to an undoped sheet, unlike a metal that is evaporated straight onto one. The free sheet's edges are moved rigidly, which leaves out the contact's screening of the gap and the mixing of their states. Barriers read from transistors can be far lower. Only pure Fe, Co and Ni have spin, and no charge density wave is looked for, though a contact's free top layer can relax into one. The sheet can shift one thin slab's work function by up to about 0.3 eV.", "caution": "Some of these results are doubtful; see the notes after them.", "definitions": "The electron barrier is the sheet's conduction edge less the Fermi level, and the hole barrier the Fermi level less its valence edge. The spacing is between the two facing planes of atoms. The work of separation parts the two without letting either relax.", "free_sheet": {"structure": "litharge type", "lattice_A": [3.755, 3.755], "ionisation_energy_eV": 6.131, "electron_affinity_eV": 2.143}, "values": {"electron_barrier_eV": 1.612, "hole_barrier_eV": 2.376, "work_function_of_slab_underside_eV": 3.572, "vacuum_level_change_on_adding_sheet_eV": 0.112, "rigid_work_of_separation_J_per_m2": 1.548, "spacing_between_outer_planes_A": 2.931}, "cells": [{"contact_thickness": "2 layers", "contact_strains": [0.0208, -0.0177], "area_A2": 211.49, "weight": 1, "values": {"electron_barrier_eV": 1.612, "hole_barrier_eV": 2.376, "work_function_of_slab_underside_eV": 3.572, "vacuum_level_change_on_adding_sheet_eV": 0.112, "rigid_work_of_separation_J_per_m2": 1.548, "spacing_between_outer_planes_A": 2.931}, "largest_force_eV_per_A": 0.054, "structure_from_learned_potential": {"cell_A": [[3.755, 15.019, 0.0], [-15.019, -3.755, 0.0], [0.0, 0.0, 28.158]], "symbols": ["Sn", "Sn", "O", "O", "Sn", "Sn", "O", "O", "Sn", "Sn", "O", "O", "Sn", "Sn", "O", "O", "Sn", "Sn", "O", "O", "Sn", "Sn", "O", "O", "Sn", "Sn", "O", "O", "Sn", "Sn", "O", "O", "Sn", "Sn", "O", "O", "Sn", "Sn", "O", "O", "Sn", "Sn", "O", "O", "Sn", "Sn", "O", "O", "Sn", "Sn", "O", "O", "Sn", "Sn", "O", "O", "Sn", "Sn", "O", "O", "Ca", "Ca", "Ca", "Ca", "Ca", "Ca", "Ca", "Ca", "Ca", "Ca", "Ca", "Ca", "Ca", "Ca", "Ca", "Ca", "Ca", "Ca", "Ca", "N", "N", "N", "N", "N", "N", "N", "N", "N", "N", "N", "N", "N", "N", "N", "N", "N", "N", "N", "Ca", "Ca", "Ca", "Ca", "Ca", "Ca", "Ca", "Ca", "Ca", "Ca", "Ca", "Ca", "Ca", "Ca", "Ca", "Ca", "Ca", "Ca", "Ca", "Ca", "Ca", "Ca", "Ca", "Ca", "Ca", "Ca", "Ca", "Ca", "Ca", "Ca", "Ca", "Ca", "Ca", "Ca", "Ca", "Ca", "Ca", "Ca", "N", "N", "N", "N", "N", "N", "N", "N", "N", "N", "N", "N", "N", "N", "N", "N", "N", "N", "N", "Ca", "Ca", "Ca", "Ca", "Ca", "Ca", "Ca", "Ca", "Ca", "Ca", "Ca", "Ca", "Ca", "Ca", "Ca", "Ca", "Ca", "Ca", "Ca"], "positions_A": [[-20.306, 6.292, 21.046], [-18.431, 8.205, 18.744], [-20.297, 8.177, 19.89], [-18.424, 6.292, 19.852], [-20.301, 10.052, 21.106], [-18.431, 11.984, 18.816], [-20.309, 11.949, 19.966], [-18.434, 10.072, 19.916], [-20.35, 13.853, 21.108], [-18.476, 15.736, 18.743], [-20.361, 15.735, 19.926], [-18.471, 13.888, 19.961], [-16.551, 6.267, 21.032], [-14.718, 8.239, 18.767], [-16.575, 8.187, 19.929], [-14.682, 6.315, 19.827], [-16.6, 10.067, 21.148], [-14.74, 11.972, 18.834], [-16.597, 11.992, 20.043], [-14.736, 10.093, 19.986], [-16.596, 13.916, 21.123], [-14.711, 15.712, 18.699], [-16.597, 15.757, 19.852], [-14.733, 13.892, 19.928], [-16.578, 17.629, 21.022], [-14.697, 19.468, 18.66], [-16.584, 19.471, 19.812], [-14.694, 17.595, 19.825], [-12.845, 6.304, 21.065], [-11.007, 8.252, 18.78], [-12.856, 8.233, 19.962], [-10.974, 6.347, 19.892], [-12.858, 10.101, 21.158], [-10.987, 11.961, 18.8], [-12.868, 11.99, 19.992], [-10.984, 10.111, 19.983], [-12.844, 13.897, 21.088], [-10.91, 15.65, 18.687], [-12.818, 15.707, 19.783], [-10.956, 13.845, 19.918], [-12.797, 17.581, 20.982], [-10.898, 19.445, 18.664], [-12.782, 19.435, 19.804], [-10.909, 17.54, 19.792], [-9.098, 6.357, 21.081], [-7.254, 8.236, 18.729], [-9.107, 8.246, 19.916], [-7.232, 6.36, 19.888], [-9.073, 10.109, 21.103], [-7.17, 11.957, 18.746], [-9.07, 11.966, 19.888], [-7.192, 10.089, 19.91], [-9.052, 13.833, 21.072], [-7.125, 15.662, 18.744], [-9.036, 15.661, 19.828], [-7.146, 13.807, 19.916], [-9.062, 17.554, 21.021], [-7.165, 19.464, 18.734], [-9.062, 19.442, 19.873], [-7.175, 17.572, 19.874], [-12.857, -0.986, 15.775], [-9.3, -1.607, 15.759], [-10.684, 1.767, 15.691], [-12.062, 5.116, 15.683], [-7.119, 1.149, 15.674], [-8.515, 4.523, 15.697], [-9.877, 7.89, 15.7], [-3.551, 0.568, 15.675], [-4.964, 3.943, 15.716], [-6.332, 7.296, 15.702], [-7.69, 10.641, 15.728], [0.012, -0.021, 15.69], [-1.4, 3.369, 15.754], [-2.791, 6.71, 15.722], [-4.126, 10.058, 15.728], [0.767, 6.131, 15.73], [-0.582, 9.464, 15.696], [-1.964, 12.812, 15.718], [1.594, 12.233, 15.706], [-9.048, 0.428, 14.528], [-5.478, -0.162, 14.517], [-6.873, 3.207, 14.504], [-8.244, 6.567, 14.517], [-3.306, 2.625, 14.525], [-4.696, 5.978, 14.528], [-6.056, 9.342, 14.53], [0.253, 2.041, 14.557], [-1.141, 5.396, 14.545], [-2.508, 8.75, 14.503], [-3.892, 12.105, 14.519], [-11.21, -2.315, 14.548], [-12.607, 1.04, 14.545], [1.041, 8.155, 14.486], [-0.33, 11.51, 14.506], [-10.43, 3.805, 14.49], [-11.797, 7.163, 14.511], [1.842, 14.275, 14.517], [-9.614, 9.93, 14.527], [-10.947, -0.295, 13.248], [-7.388, -0.896, 13.228], [-8.774, 2.477, 13.212], [-10.148, 5.843, 13.211], [-5.206, 1.894, 13.218], [-6.595, 5.248, 13.219], [-7.965, 8.617, 13.223], [-1.638, 1.318, 13.232], [-3.035, 4.661, 13.238], [-4.415, 8.024, 13.225], [-5.792, 11.383, 13.243], [-13.097, -3.033, 13.248], [0.521, 4.069, 13.257], [-0.868, 7.423, 13.221], [-2.241, 10.785, 13.218], [-12.338, 3.07, 13.214], [1.317, 10.193, 13.208], [-0.064, 13.541, 13.215], [-11.522, 9.203, 13.217], [0.264, 2.042, 9.504], [-11.199, -2.306, 9.504], [-12.582, 1.054, 9.504], [1.054, 8.168, 9.504], [-9.025, 0.461, 9.504], [-10.408, 3.821, 9.504], [-11.792, 7.18, 9.504], [-5.468, -0.132, 9.504], [-6.851, 3.228, 9.504], [-8.234, 6.588, 9.504], [-9.618, 9.947, 9.504], [1.844, 14.295, 9.504], [-3.294, 2.635, 9.504], [-4.677, 5.995, 9.504], [-6.06, 9.354, 9.504], [-1.12, 5.402, 9.504], [-2.503, 8.761, 9.504], [-3.887, 12.121, 9.504], [-0.329, 11.528, 9.504], [-10.935, -0.264, 8.198], [-7.378, -0.856, 8.198], [-8.761, 2.503, 8.198], [-10.145, 5.863, 8.198], [-5.204, 1.91, 8.198], [-6.588, 5.27, 8.198], [-7.971, 8.63, 8.198], [-1.647, 1.318, 8.198], [-3.03, 4.677, 8.198], [-4.414, 8.037, 8.198], [-5.797, 11.396, 8.198], [-13.109, -3.03, 8.198], [0.527, 4.084, 8.198], [-0.856, 7.444, 8.198], [-2.24, 10.804, 8.198], [-12.319, 3.096, 8.198], [1.318, 10.211, 8.198], [-0.066, 13.57, 8.198], [-11.528, 9.222, 8.198], [-12.846, -0.988, 7.0], [-9.288, -1.581, 7.0], [-10.672, 1.779, 7.0], [-12.055, 5.138, 7.0], [-7.114, 1.186, 7.0], [-8.498, 4.545, 7.0], [-9.881, 7.905, 7.0], [-3.557, 0.593, 7.0], [-4.941, 3.952, 7.0], [-6.324, 7.312, 7.0], [-7.707, 10.672, 7.0], [0.0, 0.0, 7.0], [-1.383, 3.36, 7.0], [-2.767, 6.719, 7.0], [-4.15, 10.079, 7.0], [0.79, 6.126, 7.0], [-0.593, 9.486, 7.0], [-1.976, 12.846, 7.0], [1.581, 12.253, 7.0]]}, "structure_after_dft": {"cell_A": [[3.755, 15.019, 0.0], [-15.019, -3.755, 0.0], [0.0, 0.0, 28.158]], "symbols": ["Sn", "Sn", "O", "O", "Sn", "Sn", "O", "O", "Sn", "Sn", "O", "O", "Sn", "Sn", "O", "O", "Sn", "Sn", "O", "O", "Sn", "Sn", "O", "O", "Sn", "Sn", "O", "O", "Sn", "Sn", "O", "O", "Sn", "Sn", "O", "O", "Sn", "Sn", "O", "O", "Sn", "Sn", "O", "O", "Sn", "Sn", "O", "O", "Sn", "Sn", "O", "O", "Sn", "Sn", "O", "O", "Sn", "Sn", "O", "O", "Ca", "Ca", "Ca", "Ca", "Ca", "Ca", "Ca", "Ca", "Ca", "Ca", "Ca", "Ca", "Ca", "Ca", "Ca", "Ca", "Ca", "Ca", "Ca", "N", "N", "N", "N", "N", "N", "N", "N", "N", "N", "N", "N", "N", "N", "N", "N", "N", "N", "N", "Ca", "Ca", "Ca", "Ca", "Ca", "Ca", "Ca", "Ca", "Ca", "Ca", "Ca", "Ca", "Ca", "Ca", "Ca", "Ca", "Ca", "Ca", "Ca", "Ca", "Ca", "Ca", "Ca", "Ca", "Ca", "Ca", "Ca", "Ca", "Ca", "Ca", "Ca", "Ca", "Ca", "Ca", "Ca", "Ca", "Ca", "Ca", "N", "N", "N", "N", "N", "N", "N", "N", "N", "N", "N", "N", "N", "N", "N", "N", "N", "N", "N", "Ca", "Ca", "Ca", "Ca", "Ca", "Ca", "Ca", "Ca", "Ca", "Ca", "Ca", "Ca", "Ca", "Ca", "Ca", "Ca", "Ca", "Ca", "Ca"], "positions_A": [[-20.656, 6.807, 21.014], [-18.635, 8.742, 18.943], [-20.34, 8.668, 20.096], [-18.534, 6.747, 19.818], [-20.805, 10.494, 21.093], [-18.892, 12.363, 18.868], [-20.844, 11.993, 19.594], [-18.671, 10.69, 20.077], [-20.47, 14.78, 21.315], [-18.766, 16.047, 18.567], [-19.833, 16.547, 20.268], [-18.913, 14.07, 20.038], [-16.744, 6.598, 21.097], [-15.078, 8.73, 18.858], [-16.884, 8.808, 20.108], [-15.032, 6.959, 19.901], [-16.838, 10.657, 21.234], [-14.841, 12.438, 18.97], [-16.756, 12.516, 19.913], [-14.948, 10.594, 20.062], [-16.911, 14.293, 21.086], [-14.944, 16.13, 18.779], [-16.922, 15.922, 19.692], [-14.814, 14.329, 19.979], [-17.183, 18.125, 20.48], [-14.787, 19.903, 18.784], [-16.918, 20.226, 19.568], [-15.282, 18.025, 19.654], [-13.214, 6.685, 21.099], [-11.191, 8.481, 18.78], [-13.124, 8.796, 19.633], [-11.264, 6.994, 20.189], [-12.948, 10.418, 21.074], [-11.066, 12.464, 18.918], [-12.978, 12.398, 20.108], [-11.006, 10.302, 19.821], [-12.935, 14.432, 21.112], [-11.029, 16.458, 18.883], [-13.166, 16.356, 19.833], [-11.145, 14.523, 19.835], [-12.974, 17.982, 21.273], [-9.959, 19.828, 18.152], [-13.181, 19.695, 20.065], [-11.049, 17.529, 20.633], [-9.46, 6.934, 21.245], [-7.511, 8.963, 18.522], [-9.038, 8.365, 19.76], [-6.82, 6.848, 18.49], [-9.358, 10.518, 21.214], [-7.666, 12.408, 18.446], [-10.002, 12.434, 20.717], [-7.642, 10.772, 19.9], [-9.373, 14.396, 21.223], [-7.52, 15.714, 18.422], [-9.001, 16.282, 19.758], [-7.693, 13.86, 19.994], [-9.02, 18.047, 21.206], [-7.088, 18.744, 18.071], [-9.564, 19.829, 20.179], [-7.094, 18.478, 20.099], [-12.821, -1.049, 15.765], [-9.338, -1.663, 15.75], [-10.695, 1.723, 15.532], [-12.061, 5.08, 15.53], [-7.162, 1.106, 15.635], [-8.602, 4.398, 15.621], [-9.926, 7.821, 15.716], [-3.56, 0.486, 15.761], [-4.997, 3.862, 15.778], [-6.392, 7.196, 15.908], [-7.714, 10.622, 15.72], [0.024, -0.076, 15.816], [-1.383, 3.294, 15.857], [-2.781, 6.662, 15.814], [-4.179, 10.011, 15.757], [0.815, 6.102, 15.746], [-0.559, 9.386, 15.708], [-1.986, 12.75, 15.757], [1.582, 12.084, 15.767], [-9.036, 0.362, 14.473], [-5.48, -0.228, 14.592], [-6.865, 3.132, 14.492], [-8.264, 6.509, 14.6], [-3.314, 2.557, 14.642], [-4.718, 5.916, 14.675], [-6.074, 9.263, 14.608], [0.228, 1.973, 14.626], [-1.169, 5.332, 14.64], [-2.538, 8.681, 14.58], [-3.907, 12.034, 14.561], [-11.216, -2.371, 14.483], [-12.633, 0.973, 14.482], [1.014, 8.099, 14.404], [-0.356, 11.445, 14.546], [-10.434, 3.735, 14.294], [-11.8, 7.131, 14.44], [1.838, 14.202, 14.65], [-9.639, 9.88, 14.569], [-10.966, -0.375, 13.19], [-7.39, -0.978, 13.243], [-8.757, 2.407, 13.106], [-10.142, 5.819, 13.141], [-5.188, 1.825, 13.262], [-6.593, 5.212, 13.299], [-7.967, 8.545, 13.308], [-1.648, 1.243, 13.341], [-3.05, 4.594, 13.351], [-4.46, 7.937, 13.341], [-5.81, 11.309, 13.255], [-13.141, -3.099, 13.272], [0.474, 3.999, 13.307], [-0.913, 7.346, 13.254], [-2.266, 10.705, 13.269], [-12.388, 3.002, 13.114], [1.278, 10.154, 13.163], [-0.062, 13.474, 13.293], [-11.544, 9.178, 13.263], [0.264, 2.042, 9.49], [-11.199, -2.306, 9.49], [-12.582, 1.054, 9.49], [1.054, 8.168, 9.49], [-9.025, 0.461, 9.49], [-10.408, 3.821, 9.49], [-11.792, 7.18, 9.49], [-5.468, -0.132, 9.49], [-6.851, 3.228, 9.49], [-8.234, 6.588, 9.49], [-9.618, 9.947, 9.49], [1.844, 14.295, 9.49], [-3.294, 2.635, 9.49], [-4.677, 5.995, 9.49], [-6.06, 9.354, 9.49], [-1.12, 5.402, 9.49], [-2.503, 8.761, 9.49], [-3.887, 12.121, 9.49], [-0.329, 11.528, 9.49], [-10.935, -0.264, 8.164], [-7.378, -0.856, 8.164], [-8.761, 2.503, 8.164], [-10.145, 5.863, 8.164], [-5.204, 1.91, 8.164], [-6.588, 5.27, 8.164], [-7.971, 8.63, 8.164], [-1.647, 1.318, 8.164], [-3.03, 4.677, 8.164], [-4.414, 8.037, 8.164], [-5.797, 11.396, 8.164], [-13.109, -3.03, 8.164], [0.527, 4.084, 8.164], [-0.856, 7.444, 8.164], [-2.24, 10.804, 8.164], [-12.319, 3.096, 8.164], [1.318, 10.211, 8.164], [-0.066, 13.57, 8.164], [-11.528, 9.222, 8.164], [-12.846, -0.988, 6.995], [-9.288, -1.581, 6.995], [-10.672, 1.779, 6.995], [-12.055, 5.138, 6.995], [-7.114, 1.186, 6.995], [-8.498, 4.545, 6.995], [-9.881, 7.905, 6.995], [-3.557, 0.593, 6.995], [-4.941, 3.952, 6.995], [-6.324, 7.312, 6.995], [-7.707, 10.672, 6.995], [0.0, 0.0, 6.995], [-1.383, 3.36, 6.995], [-2.767, 6.719, 6.995], [-4.15, 10.079, 6.995], [0.79, 6.126, 6.995], [-0.593, 9.486, 6.995], [-1.976, 12.846, 6.995], [1.581, 12.253, 6.995]]}}], "notes_on_the_results": {"notes": ["the contact's top layer has distorted, by up to 0.25 Å, as in a charge density wave that fits this cell or by the sheet's pull, while the slab's bottom was held flat, so the barriers and the step in the vacuum level include any change that this makes in the contact", "the atoms of the sheet's lowest plane lie from 2.34 to 3.24 Å over the contact's top plane, and the barriers are means over places that differ by up to 0.87 eV", "a bond in the sheet has changed by over 10%, so the barriers only say where the free sheet's edges would lie"]}, "run_times": ["starting structure from the learned potential PET-MAD (174 atoms): 81 s on 16 vCPUs (AMD EPYC).", "r²SCAN+rVV10 relaxation in our DFT code, 2 runs (174 atoms): 3,785 to 4,943 s each on 60 vCPUs (AMD EPYC).", "r²SCAN+rVV10 single point in our DFT code (174 atoms): 746 s on 60 vCPUs (AMD EPYC).", "r²SCAN+rVV10 single points on the whole and its two parts in our DFT code (174 atoms): 659 s on 60 vCPUs (AMD EPYC)."]}